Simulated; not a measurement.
{"material": "amorphous Nb₂O₅ on monolayer WSe₂", "family": "amorphous insulators on monolayer channels", "design": {"channel": "WSe2", "host": "Nb", "guest": null, "share": 0.5, "nitrogen": 0}, "what": "one periodic stack of amorphous Nb₂O₅ and monolayer WSe₂, with two interfaces", "formula": "Nb34W12H8O89Se24", "method": "A stack is periodic, with one perfect trigonal prismatic sheet of 12 formula units between the two faces of a film of the insulator. The film was melted and quenched alone by the learned potential PET-MAD, with every mass set to 25 u, and four hydrogens on each face, which extra anions balance (two H₂O in an oxide). Restraints kept it within 21 Å, the anions apart, and each hydrogen on an anion near its face. That potential, with D3's dispersion, laid the sheet on the film and set the stack's height. Then r²SCAN+rVV10 relaxed its atoms for up to about eight steps at Γ, and r²SCAN at one other k-point lined up the sheet and the film's middle by the potentials at their atoms. The insulator's edges are medians over 6 cells of the glass alone, which PET-MAD quenched and r²SCAN relaxed. They are from PBE0 with 1/ε∞ of exact exchange, in one snapshot of PET-MAD's zero-point and 300 K vibrations. The sheet is cut from the 2H crystal, as r²SCAN+rVV10 relaxes that. Its edges are the free sheet's in HSE06, each moved as spin–orbit coupling moves r²SCAN's. The code is our DFT code, but for the crystal, the spin–orbit shifts and the glass's ε∞, which are VASP's.", "check_against_measurements": {"summary": "This method failed its check, against 20 barriers for holes by photoemission on MoS₂ and WS₂ of one or more layers. A change of insulator was 1.31 eV off (root mean square), where 0.5 was allowed and predicting no change gives 1.28. The values were 1.0 eV off, and the worst, one each of TiO₂ and ZnO, 2.5 eV. Three changes of channel on silica were 0.95 eV off, against 0.57. Six conduction edges by internal photoemission were from 0.4 eV too low to 1.4 eV too high. These figures are from before hydrogen was tethered to the anions in the melt. The channel's gap, which the barrier for electrons subtracts, is unchecked, as are the density, the permittivity and the bonds.", "properties": {}}, "caveats": ["The barriers rest on the dipoles of the film's faces, which the potential and the assumed amount of hydrogen set, and the standard errors leave that out. The potential feels no long-range field, and nothing keeps a film unpolarised. So a stack's barriers are for the film's middle, between faces whose own can differ by 2 eV. An insulator that is grown on a sheet may meet it quite differently, and its screening of the sheet's gap isn't included.", "A stack has a gap if r²SCAN gives it over 0.3 eV at its one k-point. The others are averaged in, and the mean is unsound if they are the majority.", "By our own rule, a cell is partly crystallised if its cations' strongest Bragg peak is over half a perfect crystal's. Glassy ones have 0.15 to 0.4 of it, and some lie between.", "The hybrid's gaps of these glasses can miss those of real films by about 2 eV either way. Silica's is 9.9 eV against a measured 8.9 (Afanas'ev and Stesmans, 2000).", "The quick quench leaves defects in some films, such as molecules of water, or silicon with under four anions."], "this_stack": {"electron_barrier_ev": -0.556, "hole_barrier_ev": 4.062, "r2scan_gap_at_one_k_point_ev": 0.817}, "mean_of_all_stacks": {"electron_barrier_ev": -0.594, "hole_barrier_ev": 4.099, "percent_with_a_gap": 100.0}, "partly_crystallised": false, "strongest_bragg_peak_of_the_cations": 0.195, "closest_pair_across_without_hydrogen": {"atoms": "Se–O", "angstrom": 3.07}, "hydrogens_on_no_anion": 0, "oxygens_with_two_or_more_hydrogens": 1, "quench_ps": 14.4, "structure_from_learned_potential": {"lattice_angstrom": [[11.424, 0.0, 0.0], [-5.712, 9.894, 0.0], [0.0, 0.0, 28.131]], "sites_fractional": [["W", 0.1687, 0.6786, 0.0585], ["Se", 0.8339, 0.3435, 0.9989], ["Se", 0.8355, 0.3453, 0.1165], ["W", 0.3345, 0.011, 0.0592], ["Se", 0.002, 0.6782, 0.9992], ["Se", 0.0016, 0.6774, 0.1175], ["W", 0.1686, 0.1784, 0.0588], ["Se", 0.835, 0.8447, 0.9994], ["Se", 0.8345, 0.8439, 0.1176], ["W", 0.3358, 0.5115, 0.0586], ["Se", 0.002, 0.1775, 0.9994], ["Se", 0.0022, 0.1805, 0.1168], ["W", 0.5013, 0.8437, 0.0596], ["Se", 0.1696, 0.5124, 0.9991], ["Se", 0.1682, 0.5112, 0.1171], ["W", 0.5016, 0.3452, 0.0589], ["Se", 0.1681, 0.011, 0.0001], ["Se", 0.1673, 0.0111, 0.1181], ["W", 0.668, 0.6773, 0.0586], ["Se", 0.3354, 0.3445, 0.9995], ["Se", 0.3347, 0.3447, 0.1181], ["W", 0.8355, 0.0112, 0.0588], ["Se", 0.5023, 0.6788, 0.9997], ["Se", 0.5018, 0.6769, 0.1182], ["W", 0.6683, 0.1778, 0.0588], ["Se", 0.3365, 0.8456, 1.0], ["Se", 0.3343, 0.8442, 0.1184], ["W", 0.8348, 0.5114, 0.0581], ["Se", 0.5018, 0.178, 0.0003], ["Se", 0.5018, 0.1781, 0.118], ["W", 0.0011, 0.8439, 0.0587], ["Se", 0.6677, 0.5109, 0.9993], ["Se", 0.669, 0.5113, 0.1178], ["W", 0.0021, 0.3455, 0.0577], ["Se", 0.6675, 0.0095, 0.0009], ["Se", 0.6691, 0.0118, 0.1183], ["O", 0.032, 0.5992, 0.5608], ["O", 0.6999, 0.7943, 0.741], ["O", 0.2289, 0.7718, 0.4797], ["Nb", 0.511, 0.535, 0.6377], ["O", 0.7516, 0.3822, 0.5862], ["O", 0.2658, 0.6223, 0.6768], ["O", 0.4833, 0.7882, 0.2286], ["O", 0.6973, 0.0178, 0.2809], ["Nb", 0.1519, 0.6098, 0.5077], ["Nb", 0.9122, 0.408, 0.2609], ["Nb", 0.2294, 0.4455, 0.6821], ["O", 0.1512, 0.4328, 0.7466], ["O", 0.1606, 0.9977, 0.8327], ["Nb", 0.5818, 0.8221, 0.2782], ["Nb", 0.6332, 0.28, 0.3552], ["Nb", 0.844, 0.0562, 0.8497], ["O", 0.6033, 0.4093, 0.3261], ["O", 0.1168, 0.4329, 0.5514], ["O", 0.3263, 0.9041, 0.5869], ["O", 0.355, 0.2646, 0.4582], ["O", 0.5437, 0.026, 0.8976], ["O", 0.8321, 0.4825, 0.2196], ["O", 0.469, 0.835, 0.3305], ["O", 0.1478, 0.7525, 0.6542], ["O", 0.7582, 0.2779, 0.2949], ["O", 0.7874, 0.953, 0.435], ["Nb", 0.8365, 0.1506, 0.3206], ["O", 0.342, 0.0543, 0.8999], ["O", 0.8076, 0.9929, 0.6616], ["Nb", 0.9907, 0.9097, 0.8017], ["O", 0.6885, 0.99, 0.8143], ["Nb", 0.0342, 0.2402, 0.5349], ["O", 0.9721, 0.1559, 0.594], ["O", 0.0102, 0.8933, 0.3304], ["Nb", 0.808, 0.1203, 0.435], ["O", 0.4029, 0.1748, 0.7317], ["O", 0.6935, 0.1453, 0.4781], ["O", 0.5791, 0.4221, 0.6322], ["Nb", 0.393, 0.0764, 0.6095], ["O", 0.7225, 0.5227, 0.7068], ["O", 0.9406, 0.0413, 0.2094], ["O", 0.231, 0.9936, 0.4886], ["O", 0.8901, 0.9134, 0.855], ["O", 0.3006, 0.6633, 0.5762], ["O", 0.8046, 0.248, 0.6437], ["O", 0.9625, 0.227, 0.4721], ["O", 0.409, 0.4892, 0.6978], ["O", 0.596, 0.9814, 0.7191], ["O", 0.2117, 0.0387, 0.6378], ["Nb", 0.9504, 0.4382, 0.5951], ["Nb", 0.5314, 0.1487, 0.8532], ["O", 0.2945, 0.9081, 0.3988], ["O", 0.1066, 0.24, 0.6893], ["O", 0.2171, 0.2458, 0.7764], ["O", 0.0691, 0.0958, 0.5146], ["O", 0.5441, 0.1853, 0.6506], ["Nb", 0.3698, 0.9239, 0.3398], ["Nb", 0.716, 0.3786, 0.6604], ["O", 0.8733, 0.2871, 0.5473], ["O", 0.742, 0.5409, 0.4435], ["O", 0.9367, 0.141, 0.3805], ["O", 0.5594, 0.2837, 0.4104], ["Nb", 0.5404, 0.4241, 0.4562], ["Nb", 0.149, 0.9002, 0.6806], ["O", 0.951, 0.8148, 0.681], ["O", 0.9802, 0.3571, 0.2068], ["O", 0.8078, 0.0864, 0.9069], ["Nb", 0.0084, 0.729, 0.3083], ["Nb", 0.7932, 0.7034, 0.7151], ["O", 0.9914, 0.7924, 0.2474], ["O", 0.8911, 0.7339, 0.775], ["O", 0.9681, 0.0319, 0.7689], ["O", 0.8993, 0.5042, 0.652], ["O", 0.5137, 0.0729, 0.7898], ["O", 0.7251, 0.1508, 0.3762], ["O", 0.9816, 0.2281, 0.826], ["O", 0.4869, 0.1092, 0.3291], ["O", 0.8223, 0.6299, 0.3199], ["O", 0.608, 0.3382, 0.5028], ["O", 0.3563, 0.1802, 0.5655], ["Nb", 0.0458, 0.2506, 0.7614], ["O", 0.8897, 0.1989, 0.7271], ["Nb", 0.3483, 0.517, 0.5456], ["O", 0.0316, 0.7044, 0.3836], ["O", 0.9849, 0.7279, 0.4701], ["O", 0.1601, 0.9535, 0.7467], ["O", 0.7473, 0.817, 0.252], ["Nb", 0.3208, 0.7653, 0.63], ["Nb", 0.6436, 0.594, 0.3452], ["O", 0.0497, 0.9608, 0.4175], ["Nb", 0.906, 0.5597, 0.4243], ["Nb", 0.1363, 0.8607, 0.4422], ["O", 0.5205, 0.6158, 0.5779], ["O", 0.0258, 0.5693, 0.2907], ["Nb", 0.2561, 0.1605, 0.5093], ["Nb", 0.2878, 0.1378, 0.7837], ["O", 0.9842, 0.2956, 0.2945], ["Nb", 0.9134, 0.9509, 0.3781], ["O", 0.5476, 0.6396, 0.3051], ["O", 0.6841, 0.2767, 0.7197], ["O", 0.2175, 0.841, 0.3036], ["O", 0.533, 0.5169, 0.399], ["Nb", 0.997, 0.9666, 0.2611], ["O", 0.164, 0.0869, 0.2574], ["Nb", 0.5261, 0.1078, 0.7196], ["O", 0.6838, 0.2932, 0.86], ["O", 0.5033, 0.8149, 0.6446], ["O", 0.7605, 0.7785, 0.371], ["Nb", 0.6499, 0.8711, 0.6891], ["O", 0.2402, 0.3238, 0.5326], ["O", 0.4796, 0.5011, 0.5], ["O", 0.3141, 0.4453, 0.6168], ["O", 0.4129, 0.2207, 0.8318], ["O", 0.2981, 0.5808, 0.4913], ["O", 0.9047, 0.0198, 0.3114], ["O", 0.8238, 0.4173, 0.3813], ["O", 0.0571, 0.3962, 0.6414], ["Nb", 0.6816, 0.2463, 0.532], ["O", 0.662, 0.7006, 0.6613], ["Nb", 0.9274, 0.1934, 0.6575], ["O", 0.5485, 0.1112, 0.5651], ["O", 0.0089, 0.5052, 0.4641], ["O", 0.3666, 0.9602, 0.6782], ["H", 0.8614, 0.577, 0.2157], ["H", 0.8438, 0.9938, 0.2058], ["H", 0.7249, 0.7308, 0.2385], ["H", 0.0144, 0.2967, 0.2135], ["H", 0.6174, 0.0028, 0.8], ["H", 0.6345, 0.0456, 0.9065], ["H", 0.335, 0.9774, 0.9169], ["H", 0.259, 0.0261, 0.8812]]}, "structure_after_r2scan": {"lattice_angstrom": [[11.424, 0.0, 0.0], [-5.712, 9.894, 0.0], [0.0, 0.0, 28.131]], "sites_fractional": [["W", 0.1544, 0.7134, 0.0567], ["Se", 0.8211, 0.3802, 0.9968], ["Se", 0.8229, 0.3816, 0.1153], ["W", 0.3219, 0.048, 0.0569], ["Se", 0.9886, 0.714, 0.997], ["Se", 0.9878, 0.7137, 0.1159], ["W", 0.1555, 0.2142, 0.0562], ["Se", 0.8219, 0.8806, 0.9969], ["Se", 0.8207, 0.8799, 0.115], ["W", 0.3221, 0.548, 0.0563], ["Se", 0.9887, 0.2141, 0.9966], ["Se", 0.9892, 0.2147, 0.1149], ["W", 0.4891, 0.8807, 0.0571], ["Se", 0.1555, 0.5481, 0.9969], ["Se", 0.1549, 0.5469, 0.1158], ["W", 0.4887, 0.3812, 0.0568], ["Se", 0.1554, 0.0472, 0.9971], ["Se", 0.1547, 0.0476, 0.1159], ["W", 0.6544, 0.7135, 0.0561], ["Se", 0.3225, 0.3812, 0.9971], ["Se", 0.3213, 0.381, 0.1158], ["W", 0.8219, 0.0477, 0.0561], ["Se", 0.4885, 0.715, 0.9969], ["Se", 0.4886, 0.7134, 0.116], ["W", 0.6554, 0.2147, 0.057], ["Se", 0.322, 0.8805, 0.9982], ["Se", 0.3215, 0.8804, 0.1162], ["W", 0.8216, 0.5474, 0.0562], ["Se", 0.4893, 0.2151, 0.9978], ["Se", 0.4886, 0.2146, 0.1164], ["W", 0.9886, 0.8806, 0.0564], ["Se", 0.6546, 0.5469, 0.9969], ["Se", 0.6557, 0.5482, 0.116], ["W", 0.9888, 0.3811, 0.0559], ["Se", 0.6542, 0.0482, 0.9979], ["Se", 0.6562, 0.0479, 0.1164], ["O", 0.0361, 0.5924, 0.5632], ["O", 0.7158, 0.7844, 0.7401], ["O", 0.2202, 0.7576, 0.4826], ["Nb", 0.5211, 0.5255, 0.6374], ["O", 0.7637, 0.3809, 0.5886], ["O", 0.2833, 0.6202, 0.6783], ["O", 0.4775, 0.7623, 0.2373], ["O", 0.6931, 0.0047, 0.2846], ["Nb", 0.1438, 0.5925, 0.5077], ["Nb", 0.8977, 0.3986, 0.2606], ["Nb", 0.2422, 0.4409, 0.6842], ["O", 0.1658, 0.4246, 0.7483], ["O", 0.1733, 0.9904, 0.8309], ["Nb", 0.5821, 0.8057, 0.2849], ["Nb", 0.631, 0.2654, 0.3579], ["Nb", 0.8482, 0.0386, 0.8487], ["O", 0.6076, 0.4012, 0.3313], ["O", 0.1207, 0.4281, 0.5548], ["O", 0.3559, 0.9059, 0.5857], ["O", 0.3654, 0.2487, 0.464], ["O", 0.5202, 0.9633, 0.8871], ["O", 0.8115, 0.474, 0.2253], ["O", 0.4676, 0.8262, 0.3365], ["O", 0.1608, 0.7423, 0.6502], ["O", 0.7504, 0.2674, 0.2978], ["O", 0.795, 0.9544, 0.4398], ["Nb", 0.8336, 0.1418, 0.3212], ["O", 0.3533, 0.0507, 0.9011], ["O", 0.8261, 0.9869, 0.6626], ["Nb", 0.0032, 0.8989, 0.8011], ["O", 0.7049, 0.9787, 0.807], ["Nb", 0.0366, 0.2347, 0.5351], ["O", 0.9836, 0.1563, 0.5958], ["O", 0.0102, 0.8855, 0.3321], ["Nb", 0.8146, 0.1189, 0.4356], ["O", 0.4107, 0.1627, 0.7272], ["O", 0.705, 0.1531, 0.4788], ["O", 0.5801, 0.4041, 0.6327], ["Nb", 0.4049, 0.0731, 0.6083], ["O", 0.7231, 0.5066, 0.708], ["O", 0.9381, 0.0397, 0.2121], ["O", 0.2196, 0.9767, 0.4936], ["O", 0.8977, 0.8987, 0.8526], ["O", 0.3128, 0.6561, 0.578], ["O", 0.8176, 0.2418, 0.6448], ["O", 0.9722, 0.23, 0.4722], ["O", 0.4228, 0.4859, 0.698], ["O", 0.6078, 0.9692, 0.717], ["O", 0.2218, 0.0237, 0.6377], ["Nb", 0.9619, 0.4332, 0.5983], ["Nb", 0.5258, 0.1104, 0.8525], ["O", 0.2922, 0.8998, 0.4032], ["O", 0.1211, 0.2356, 0.6894], ["O", 0.2325, 0.2381, 0.7763], ["O", 0.0638, 0.086, 0.5164], ["O", 0.5593, 0.1691, 0.6481], ["Nb", 0.367, 0.9121, 0.3442], ["Nb", 0.7231, 0.3675, 0.6617], ["O", 0.8801, 0.283, 0.5492], ["O", 0.7348, 0.5569, 0.4235], ["O", 0.9385, 0.1376, 0.381], ["O", 0.5594, 0.2713, 0.4143], ["Nb", 0.5396, 0.4146, 0.4548], ["Nb", 0.1565, 0.8844, 0.6797], ["O", 0.9599, 0.7992, 0.6792], ["O", 0.9655, 0.3539, 0.2062], ["O", 0.7929, 0.0527, 0.904], ["Nb", 0.01, 0.7205, 0.308], ["Nb", 0.8046, 0.6897, 0.7151], ["O", 0.9875, 0.7812, 0.2492], ["O", 0.9057, 0.7228, 0.773], ["O", 0.9855, 0.0222, 0.7666], ["O", 0.9063, 0.4954, 0.6559], ["O", 0.503, 0.0444, 0.7864], ["O", 0.7193, 0.1355, 0.3777], ["O", 0.993, 0.2127, 0.8272], ["O", 0.4812, 0.0973, 0.3329], ["O", 0.8273, 0.6242, 0.3281], ["O", 0.6741, 0.3894, 0.4957], ["O", 0.3474, 0.1752, 0.5695], ["Nb", 0.0606, 0.2411, 0.764], ["O", 0.9049, 0.1932, 0.7291], ["Nb", 0.3529, 0.5094, 0.5464], ["O", 0.0392, 0.6929, 0.386], ["O", 0.972, 0.7141, 0.4699], ["O", 0.1742, 0.939, 0.7452], ["O", 0.7471, 0.8066, 0.2549], ["Nb", 0.3391, 0.7612, 0.6309], ["Nb", 0.6506, 0.5831, 0.3546], ["O", 0.0542, 0.9554, 0.4193], ["Nb", 0.9, 0.5535, 0.4219], ["Nb", 0.1295, 0.8483, 0.4446], ["O", 0.5281, 0.6058, 0.5776], ["O", 0.0182, 0.5572, 0.2917], ["Nb", 0.2514, 0.1467, 0.513], ["Nb", 0.3024, 0.1273, 0.7817], ["O", 0.9742, 0.2855, 0.2922], ["Nb", 0.9187, 0.947, 0.3781], ["O", 0.5572, 0.6308, 0.3136], ["O", 0.689, 0.2615, 0.7199], ["O", 0.215, 0.8309, 0.3071], ["O", 0.5049, 0.4897, 0.4008], ["Nb", 0.9933, 0.9583, 0.2611], ["O", 0.1609, 0.0743, 0.2586], ["Nb", 0.5316, 0.0902, 0.7187], ["O", 0.685, 0.2404, 0.8623], ["O", 0.5209, 0.8048, 0.6434], ["O", 0.7612, 0.7835, 0.373], ["Nb", 0.667, 0.8618, 0.6885], ["O", 0.2396, 0.3166, 0.5307], ["O", 0.4793, 0.4887, 0.5008], ["O", 0.3225, 0.437, 0.6172], ["O", 0.4279, 0.206, 0.8289], ["O", 0.2958, 0.5696, 0.4928], ["O", 0.9085, 0.016, 0.3125], ["O", 0.8231, 0.3983, 0.3853], ["O", 0.0684, 0.3944, 0.6453], ["Nb", 0.701, 0.2651, 0.5289], ["O", 0.6756, 0.6895, 0.6603], ["Nb", 0.9409, 0.1881, 0.6597], ["O", 0.5463, 0.1398, 0.5566], ["O", 0.9964, 0.4949, 0.4663], ["O", 0.3779, 0.946, 0.6771], ["H", 0.8297, 0.5569, 0.2099], ["H", 0.8413, 0.9914, 0.207], ["H", 0.7222, 0.7236, 0.2382], ["H", 0.9977, 0.2906, 0.2104], ["H", 0.6178, 0.9697, 0.7993], ["H", 0.6054, 0.9817, 0.9017], ["H", 0.3341, 0.9742, 0.9215], ["H", 0.2707, 0.0324, 0.884]]}, "definitions": "The barrier for holes is the channel's valence edge less the insulator's, and that for electrons is the insulator's conduction edge less the channel's. By our own rule, the glass's valence edge passes over one filled level for every 20 anions, which in oxides usually puts it 0.2 to 0.7 eV under the highest, and with nitrogen can put it further. Its conduction edge passes over up to as many empty levels that are spread over fewer than ten atoms.", "run_times": ["r²SCAN and HSE06 on the channel in our DFT code, 2 runs (3 to 12 atoms): 24 to 45 s each on 16 vCPUs (AMD EPYC, Intel Xeon).", "melt, quench and vibrations of the glass with PET-MAD, 6 runs (98 atoms): 1,696 to 1,790 s each on 4 vCPUs (Intel Xeon).", "r²SCAN relaxation of the glass in our DFT code, 6 runs (98 atoms): 217 to 749 s each on 16 vCPUs (AMD EPYC, Intel Xeon).", "levels of the glass in our DFT code, once with HSE06 and twice with dielectric-dependent PBE0, 6 runs (98 atoms): 242 to 459 s each on 16 vCPUs (AMD EPYC).", "melt and quench of the film with PET-MAD, 16 runs (131 atoms): 1,383 to 2,954 s each on 4 vCPUs (AMD EPYC, Intel Xeon).", "relaxation of the sheet on the film with PET-MAD and D3, 16 runs (167 atoms): 386 to 960 s each on 4 vCPUs (AMD EPYC, Intel Xeon).", "r²SCAN+rVV10 relaxation of the stack in our DFT code, 16 runs (167 atoms): 91 to 175 s each on 16 vCPUs (AMD EPYC, Intel Xeon)."]}